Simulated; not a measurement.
{"formula": "Cs2HgSnI4", "space_group": "C2/m", "property": "Mössbauer parameters", "of": {"nucleus": "119Sn"}, "method": {"name": "r²SCAN+rVV10", "program": "dft", "known_error": "In our tests its isomer shifts missed 27 measured ones by 0.12 mm/s on average, and its splittings were typically a quarter off, and too large for tin(II)."}, "notes": ["The parameters are for atoms at rest. Velocities are for the γ ray of 23.87 keV. The splitting has the sign of eQVzz, for the excited level's tabulated quadrupole moment Q of −132 mb (Stone, IAEA, INDC(NDS)-0833, 2021).", "The isomer shift is against CaSnO₃ or SnO₂, from the density at the nucleus by a straight line that is fitted to the measured shifts of 27 sites. How well it ranks similar crystals hasn't been tested.", "Spin–orbit coupling is left out, which can move the gradients at and beside Hg, Sn and I. In our tests it moved some heavy elements' by next to nothing, and Bi's in Bi₂Se₃ by over half.", "The remaining notes are on the crystal's structure and ground state.", "The gap of a halide in r²SCAN+rVV10 is typically 25 to 35% too narrow, by our tests.", "With spin–orbit coupling a gap in r²SCAN+rVV10 is usually too narrow, so it needn't be nearer the real one than the gap without."], "structure": {"cell": {"a": 14.446, "b": 4.969, "c": 10.336, "beta": 107.87}, "sites": [["Cs", "4i", 0.3126, 0, 0.7987], ["Hg", "2a", 0, 0, 0], ["Sn", "2d", 0, 0.5, 0.5], ["I", "4i", 0.1256, 0, 0.443], ["I", "4i", 0.3837, 0, 0.1868]], "relaxed_in": "r²SCAN+rVV10", "starting_structure": "a calculated one from the Alexandria database"}, "values": {"sites": {"Sn": {"isomer_shift_mm_per_s": 4.05, "quadrupole_splitting_mm_per_s": 0.39, "Vzz_1e21_V_per_m2": -4.43, "asymmetry": 0.58, "Vzz_axis": "towards a neighbouring I"}}}, "ground_state": {"method": "r²SCAN+rVV10", "program": "dft", "energy_above_hull_meV_per_atom": 80, "magnetic_order": "none"}, "notes_on_the_results": {"notes": ["By Löwdin's projections, Sn's valence shell holds 1.96 s and 1.62 p electrons, of which the p orbital along the axis of Vzz holds 0.57 electrons, and the two across it 0.53 each on average. These counts move charge from anions to cations, so they compare only between sites with like neighbours, and to about 0.03 electron. In our tests an imbalance of under 0.2 electron followed the gradient poorly. In a few test crystals an s electron was worth about +3.6 mm/s of shift, and a p electron −0.4."]}, "run_times": {"this_property": ["r²SCAN+rVV10 single point with electric field gradients (8 atoms, 120 k-points): 50 s on 4 vCPUs (Intel Xeon).", "r²SCAN+rVV10 single point (8 atoms, 120 k-points): 73 s on 4 vCPUs (Intel Xeon).", "Together these used 8.2 vCPU-minutes."]}}